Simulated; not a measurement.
{"formula": "EuCo2Ga8", "space_group": "Pbam", "property": "orbital make-up of the electronic states", "method": {"name": "r²SCAN, with Löwdin's projections of the states", "program": "our DFT code", "known_error": "In our tests on 61 crystals, our DFT code and VASP agreed within 0.05 eV on a centre and 1 point on a share nine times in ten, but another choice of orbitals often changes a share by 10 to 60% of itself, and typically moves a centre by 0.1 eV, or by 0.3 for an early metal's d and 0.7 for a metal's p."}, "notes": ["Our DFT code projects the states on free atoms' orbitals, made orthogonal by Löwdin's method, and our own script averages over energy, so counts and shares are approximate.", "A shell's centre is the mean energy of the middle 80% of its filled states, over all its element's atoms, and its marks are the means around their 10% and 90% points. Its count includes its share of the bonds, so a formally empty shell has one too.", "Energies are from the Fermi level, and states are counted down to −12 eV, or −17 for Eu 5d, Ga 4s and Ga 4p. A shell may have gaps between its marks, so its centre is a mean and needn't be a level. Weight in a distant band can pull a mark far out, and the centre too.", "Densities of states are of both spins, and are converged to about 5%, except beside narrow peaks and in dips. Those at the Fermi level are averaged over about 0.1 eV, so beside a steep edge they take in its tail.", "The rest of the states lies in shells that aren't named, such as most elements' outer s, or in no orbital, as between the atoms. Most metals' empty p shells aren't projected on, so their neighbours' counts and shares take in part of that weight.", "The d shell of Eu is wide enough to take in part of the neighbours' states, so its weight in the filled states and at the Fermi level can be too high.", "These states are calculated without spin–orbit coupling, which would split Eu 4f.", "The remaining notes are on the crystal's structure and ground state.", "r²SCAN puts Eu's filled 4f levels too high, which narrows the gap of a compound of divalent Eu or closes it, and its volume can be 5% too small.", "r²SCAN can choose the wrong magnetic order in a metal."], "structure": {"cell": {"a": 12.292, "b": 14.257, "c": 3.994}, "sites": [["Eu", "4g", 0.1564, 0.1806, 0], ["Co", "4g", 0.0341, 0.5933, 0], ["Co", "4g", 0.1522, 0.9025, 0], ["Ga", "2a", 0, 0, 0], ["Ga", "2d", 0, 0.5, 0.5], ["Ga", "4g", 0.0988, 0.7451, 0], ["Ga", "4g", 0.161, 0.455, 0], ["Ga", "4h", 0.0247, 0.8668, 0.5], ["Ga", "4h", 0.0492, 0.3189, 0.5], ["Ga", "4h", 0.1636, 0.6198, 0.5], ["Ga", "4h", 0.1703, 0.0087, 0.5], ["Ga", "4h", 0.2388, 0.8251, 0.5]], "relaxed_in": "r²SCAN", "starting_structure": "a calculated one from the Materials Project"}, "values": {"filled_shells": {"Eu 5d": {"electrons_per_atom": 2.0, "centre_eV": -3.69, "lower_mark_eV": -8.5, "upper_mark_eV": -0.9}, "Eu 4f": {"electrons_per_atom": 6.8, "centre_eV": -0.52, "lower_mark_eV": -0.8, "upper_mark_eV": -0.4}, "Co 3d": {"electrons_per_atom": 8.0, "centre_eV": -1.95, "lower_mark_eV": -3.6, "upper_mark_eV": -0.8}, "Ga 4s": {"electrons_per_atom": 1.0, "centre_eV": -6.7, "lower_mark_eV": -10.6, "upper_mark_eV": -2.8}, "Ga 4p": {"electrons_per_atom": 2.0, "centre_eV": -4.11, "lower_mark_eV": -9.2, "upper_mark_eV": -1.0}}, "states_at_the_fermi_level_per_eV_per_atom": 0.21, "mean_states_per_eV_per_atom_in_ranges_from_the_fermi_level": {"−1.5 to 0 eV": 0.9, "−0.3 to 0 eV": 0.4, "0 to 0.3 eV": 0.19, "0 to 1.5 eV": 0.35}, "shares_at_the_fermi_level_percent": {"Ga 4p": 37, "Co 3d": 29, "Eu 4f": 17, "Ga 4s": 8, "Eu 5d": 6, "the rest": 3}, "states_at_the_fermi_level_per_eV_per_atom_of_its_element": {"Eu 5d": 0.14, "Eu 4f": 0.39, "Co 3d": 0.33, "Ga 4s": 0.023, "Ga 4p": 0.1}}, "ground_state": {"method": "r²SCAN", "program": "our DFT code", "energy_above_hull_meV_per_atom": 0, "magnetic_order": "antiferromagnetic"}, "notes_on_the_results": {"notes": ["Within 1.5 eV of the Fermi level the density of states, per eV and atom and averaged over about 0.1 eV, is highest (2.35) at −0.50 eV. It stays above half of that from −0.68 to −0.38 eV. Within 1.5 eV of the Fermi level it is lowest (0.16) at +0.10 eV."]}, "run_times": {"this_property": ["Our DFT code, r²SCAN single point with density of states (44 atoms, 81 k-points, 510-point k-mesh for the density of states, spin-polarised): 46 min on 16 vCPUs (Intel Xeon)."]}}